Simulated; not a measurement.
{"formula": "AgCuRe2O8", "space_group": "C2/m", "property": "effective masses", "method": {"name": "r²SCAN+rVV10 without spin–orbit coupling or phonons, as the bare bands' conductivity masses, averaged over each edge's carriers at 300 K", "program": "The DFT code and BoltzTraP2 26.3.1"}, "notes": ["A carrier's mass is the harmonic mean over directions.", "The distance to the next band is the least at one k-point, among the states within 0.1 eV of the edge.", "Spin–orbit coupling on its heavy atoms can change the masses markedly.", "Values are capped at 50 mₑ. A heavier mass is only rough, and the interpolation's noise can make it far too light.", "Coordinates of k are in the reciprocal axes of the conventional cell.", "The remaining notes are on the crystal's structure and ground state.", "r²SCAN binds monovalent Cu in oxides too weakly against divalent Cu and the metal, by about 0.1 eV for each Cu atom in our test against measurement. So it makes Cu₂O unstable against CuO and Cu, though the real one is stable.", "r²SCAN+rVV10 puts Cu's and Ag's filled d levels too high, so such a compound's gap is typically 0.8 to 1.5 eV too narrow, and can close."], "caution": "Some of these results are doubtful; see the notes after them.", "values": {"electron_mass_mₑ": 2.2, "electron_masses_by_direction_mₑ": {"along b": 1.4, "at 17° from [10−1]": 1.9, "at 3° from [101]": 8.4}, "electron_density_of_states_mass_mₑ": 3.1, "effective_density_of_conduction_states_at_300_K_per_cm3": 1.4e+20, "conduction_bottom_at": "zone-boundary point k = (0, 0, 0.5)", "distance_to_the_next_conduction_band_eV": 0.12, "hole_mass_mₑ": 5.8, "hole_masses_by_direction_mₑ": {"along b": 2.0, "at 21° from the normal to the ab plane": "over 50", "at 8° from [10−1]": "over 50"}, "hole_density_of_states_mass_mₑ": 15, "effective_density_of_valence_states_at_300_K_per_cm3": 1.4e+21, "valence_top_at": "zone-boundary point k = (0.5, 0.5, −0.5)", "distance_to_the_next_valence_band_eV": 0.59}, "structure": {"cell": {"a": 9.939, "b": 5.573, "c": 7.042, "beta": 110.28}, "sites": [["Ag", "2a", 0, 0, 0], ["Cu", "2d", 0, 0.5, 0.5], ["Re", "4i", 0.2323, 0, 0.7485], ["O", "4i", 0.206, 0, 0.9836], ["O", "4i", 0.4138, 0, 0.7854], ["O", "8j", 0.1515, 0.2514, 0.6118]], "relaxed_in": "r²SCAN+rVV10", "starting_structure": "a calculated one from the Alexandria database"}, "ground_state": {"method": "r²SCAN+rVV10", "program": "dft", "energy_above_hull_meV_per_atom": 94, "magnetic_order": "none"}, "notes_on_the_results": {"notes": ["Holes, whose edge lies at the zone-boundary point k = (0.5, 0.5, −0.5): 1.97 mₑ along b, 120 at 21° from the normal to the ab plane and 620 at 8° from [10−1], with a harmonic mean of 5.80. Their density-of-states mass, with all bands and valleys, is 14.9 mₑ. At the edge's own wavevector, the next band lies 0.74 eV lower. Among the states within 0.1 eV of the edge, that vertical distance falls to about 0.59 eV.", "The gap of these bands, 1.14 eV, is well under HSE06's with spin–orbit coupling, 2.11, so their edges may be other states than the real ones, or have other shapes.", "The remaining notes are on the crystal's structure and ground state.", "The crystal's relaxation moved far from the starting structure.", "The crystal's strongest bonds, judged by their lengths, formed layers before its relaxation, and now form a three-dimensional network."], "on_the_method": {"known_error": "We have no test on bands as narrow as its holes', whose masses depend strongly on the functional, and whose real carriers often hop as small polarons."}}, "run_times": {"this_property": ["r²SCAN+rVV10 single point with band energies, 5 runs (12 atoms, 48 k-points): from 7 s (bands at 93 k-points) to 13 s (bands at 320 k-points) on 16 vCPUs (Intel Xeon), summing to 54 s.", "BoltzTraP2, band interpolation and Boltzmann transport (12 atoms, 4 bands, 494 irreducible k-points): 9 s on 4 vCPUs (AMD EPYC).", "Together these used 15 vCPU-minutes."]}}